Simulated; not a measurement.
{"title": "On bare bixbyite In₂O₃(111), one In atom takes 3 Cl and then 1 py", "sort": "ligand addition", "process": "A model of a step in thermal atomic layer etching. Materials and reagents are varied systematically, so this pair needn't be a known or workable etch.", "surface": "bare bixbyite In₂O₃(111). The reacting atom is one of the top In atoms, chosen for its low coordination. It starts with 5 O as neighbours.", "notation": "Each energy is that of its equation's right side less the left, so it's negative where energy is released. What isn't in square brackets is a gas. py is pyridine.", "series": [{"series": "On oxides, a metal atom takes 3 Cl and then 1 py", "what_changes": "the surface", "here": "bare bixbyite In₂O₃(111)"}, {"series": "On the (111) face of a bixbyite oxide, a metal atom takes 3 Cl and then 1 py", "what_changes": "the compound", "here": "In₂O₃"}, {"series": "On bare bixbyite In₂O₃(111), one In atom takes 3 Cl and then 1 of a neutral base", "what_changes": "the ligand", "here": "py"}, {"series": "On bare bixbyite In₂O₃(111), one In atom takes 3 Cl and then one py after another", "what_changes": "their number", "here": 1}], "method": {"slab": "The slab was cut from the bulk crystal, with 3 trilayers, of which the lowest is held. Its back is bare and relaxed. For this record DFT relaxed all but the 40 held atoms of the slab's 120 (In₄₈O₇₂), in a periodic cell of 14.32 by 14.32 Å at 120° (1.78 nm²) that is 27.5 Å high.", "dft": "Plane-wave PAW DFT in our DFT code, with a cutoff of 570 eV (around which the plane waves fade out), the Γ point alone, Gaussian smearing of 0.02 eV and a dipole correction. Each gas is one molecule in a box, at the same cutoff. Structures were converged on r²SCAN+rVV10's own forces, to 0.03 eV/Å unless a doubt says otherwise, by our optimiser, in which a learned potential only chooses the next point. Each energy is then a single point with a search for lower electronic states, magnetic ones included. The values in HSE06-D3(BJ), rev-vdW-DF2, RPBE and ωB97M-V are such single points on r²SCAN+rVV10's structures, and not those methods' own minima or saddles. RPBE has no dispersion term, so can put a state that dispersion binds, as it does a large adsorbed molecule, far too high.", "search": "Each changed surface was searched with the potential PET-MAD-S 1.6, learned from r²SCAN without spin, with D3(BJ) added, in 480 to 816 relaxations from random starts, short hot dynamics, ligands placed anew, hops of anions and hops of protons. Only forms in which every ligand is whole and bonded to the reacting atom, and no other metal atom has moved by over 1.6 Å, were counted. Those counts include a deeper search, from new starts and with more moves of anions, for the surface with 3 Cl on its In atom and 3 H on its O atoms, the surface with 3 Cl and 1 py on its In atom and 3 H on its O atoms and the surface without its In atom and with 3 H in its place. Some of its starts had the Cl and OH where other ligands' searches had put them. The vacancy was also searched without the limit on moves, which gained 0.1 eV at most. More starts were then made from these states' forms and their relatives' (with other ligands, or more or fewer, on this slab or a like one), and most were first relaxed and ranked with a second learned potential. Such a start led DFT to the given form of [the surface with 3 Cl on its In atom and 3 H on its O atoms] and [the surface with 3 Cl and 1 py on its In atom and 3 H on its O atoms]. This record's counts and times leave out that ranking, and the starts that weren't kept. Molecules' shapes and spins were searched with the learned potential OrbMol-v2. DFT relaxed the lowest one or few of each, and its own lowest is given. A lower form may exist.", "crystal": "The bulk crystal is In₂O₃ in the space group Ia-3, relaxed in r²SCAN+rVV10, with a 3×3×3 mesh of k-points."}, "known_errors": ["This sort of step hasn't been checked against measurements on surfaces.", "A search with twice the effort and another seed led DFT to a form of one of the changed surfaces over 0.1 eV lower in 11 of 46 repeated cases (by up to 1.33 eV). Those repeats were made without any deeper search. On halides, slabs with 1.5 to 2.1 times the atoms changed 12 cases' energies by 0.076 eV on average (2.1% of their mean size), and by at most 0.22. VASP, on the same structures and where it found the same total moments, changed 26 cases' energies by 0.035 eV on average (1.3% of their mean size), and by at most 0.18. A finer k-mesh changed 24 cases' energies by 0.007 eV on average (0.2% of their mean size), and by at most 0.08.", "With two or more ligands on the atom, one search alone can miss a far lower form. ", "Molecules and crystals passed our check of the changes between like cases, against measured or tabulated enthalpies, which include the vibrations that these energies lack. r²SCAN+rVV10's mean errors, with their shares of the enthalpies' mean size, were 0.17 eV (5%) for 19 sublimations of halides, 0.10 eV (9%) for 13 gaseous dimers and adducts, 0.31 eV (33%) for 9 gas reactions that each exchange two to four F for Cl (half of it from InF₃ alone) and 0.33 eV (35%) for 4 reactions that form gaseous acetylacetonates. In the first two groups its values mostly lie above the enthalpies. On r²SCAN+rVV10's structures the four shares were 4, 8, 50 and 52% in HSE06-D3(BJ); 11, 10, 39 and 46% in rev-vdW-DF2; 43, 42, 41 and 53% in RPBE; 4, 5, 35 and 24% in ωB97M-V.", "Energies are electronic ones, extrapolated to no smearing, with no zero-point, thermal or entropy terms and no spin–orbit coupling. They hold for this slab and coverage, and the slab's size wasn't varied for this case.", "These are differences between minima. No barrier was calculated, nor any decomposition of the ligands, and each gas is the one written molecule, though some would condense or form larger ones."], "values": [{"quantity": "energy to take up the last ligand", "definition": "[the surface with 3 Cl on its In atom and 3 H on its O atoms] + pyridine → [the surface with 3 Cl and 1 py on its In atom and 3 H on its O atoms]", "eV": {"r²SCAN+rVV10": -1.11, "HSE06-D3(BJ)": -1.15, "rev-vdW-DF2": -1.08, "RPBE": -0.54, "ωB97M-V": -1.24}, "agreement": "The 4 methods with dispersion agree on the sign, and span 0.16 eV, or 14% of r²SCAN+rVV10's value. RPBE, without dispersion, has the same sign as r²SCAN+rVV10."}, {"quantity": "energy for the atom to leave with its ligands", "definition": "[the surface with 3 Cl and 1 py on its In atom and 3 H on its O atoms] → [the surface without its In atom and with 3 H in its place] + InCl₃(py)", "eV": {"r²SCAN+rVV10": 3.57, "HSE06-D3(BJ)": 3.46, "rev-vdW-DF2": 2.8, "RPBE": 0.69, "ωB97M-V": 3.73}, "agreement": "The 4 methods with dispersion agree on the sign, and span 0.93 eV, or 26% of r²SCAN+rVV10's value. RPBE, without dispersion, has the same sign as r²SCAN+rVV10."}, {"quantity": "energy of the whole removal from this site", "definition": "[the starting surface] + 3 HCl + pyridine → [the surface without its In atom and with 3 H in its place] + InCl₃(py)", "eV": {"r²SCAN+rVV10": -2.79, "HSE06-D3(BJ)": -2.88, "rev-vdW-DF2": -2.59, "RPBE": -2.51, "ωB97M-V": -2.79}, "agreement": "The 4 methods with dispersion agree on the sign, and span 0.29 eV, or 10% of r²SCAN+rVV10's value. RPBE, without dispersion, has the same sign as r²SCAN+rVV10."}, {"quantity": "energy of the whole removal from the bulk crystal", "definition": "[one In atom's share of the bulk crystal] + 3 HCl + pyridine → InCl₃(py) + 1.5 H₂O", "eV": {"r²SCAN+rVV10": -1.55, "HSE06-D3(BJ)": -1.74, "rev-vdW-DF2": -1.67, "RPBE": -2.2, "ωB97M-V": -1.61}, "agreement": "The 4 methods with dispersion agree on the sign, and span 0.19 eV, or 12% of r²SCAN+rVV10's value. RPBE, without dispersion, has the same sign as r²SCAN+rVV10."}], "notes": ["In the search for the surface with 3 Cl on its In atom and 3 H on its O atoms, the learned potential met a form 0.98 eV below the given one, in which a ligand was no longer bonded to the reacting atom, and which DFT didn't calculate. That form was passed over, so the state may be metastable.", "With 3 Cl, 3 of the surface's own O have changed site. That state's energy includes this, on which the methods can differ much.", "With 3 Cl, a ligand is mainly bonded to a neighbouring In atom.", "In the search for the surface with 3 Cl and 1 py on its In atom and 3 H on its O atoms, the learned potential met a form 0.47 eV below the given one, in which a ligand was no longer bonded to the reacting atom, and which DFT didn't calculate. That form was passed over, so the state may be metastable.", "With 3 Cl and 1 py, 1 Cl lies under the surface, and no way there was calculated. So that state's energy isn't that of binding on top.", "With 3 Cl and 1 py, 2 of the surface's own O have changed site. That state's energy includes this, on which the methods can differ much."], "states": {"about": "All of these are r²SCAN+rVV10's, unless a key names another method. An atom's number is its place in the cell, and a bonded neighbour is any atom within about 1.3 times the sum of the covalent radii. A slab's gap and edges are those of the whole thin slab at its k-points, surface states and underside included, so they aren't the material's own. Where a molecule has no bound empty level, its LUMO is a state of its box. The dipole is the whole cell's, and is positive where its positive end is on top. Numbers differ from state to state. Positions are those of the reacting atom, its ligands and their bonded neighbours, or of the atoms around a vacancy, with the vacuum along +z.", "each": [{"state": "the starting surface", "formula": "In₄₈O₇₂", "bonded_neighbours_Å": {"In107": "O116 2.10, O78 2.13, O109 2.13, O110 2.15, O89 2.30"}, "bonds_that_tie_it_to_the_surface_Å": {"In107": [2.1, 2.13, 2.13, 2.15, 2.3]}, "bader_charges_e": {"In107": 1.91}, "gap_eV": {"r²SCAN+rVV10": 1.42, "HSE06-D3(BJ)": 2.39}, "band_edges_from_the_vacuum_eV": {"r²SCAN+rVV10": {"highest_filled": -6.51, "lowest_empty": -5.09}, "HSE06-D3(BJ)": {"highest_filled": -7.19, "lowest_empty": -4.8}}, "dipole_e_Å": 0.0, "positions_Å": "O78 5.51 3.12 10.99; O89 3.23 4.23 12.35; In107 5.17 3.21 13.09; O109 6.97 2.15 13.48; O110 5.53 5.29 13.48; O116 3.66 1.83 13.58"}, {"state": "the surface with 3 Cl on its In atom and 3 H on its O atoms", "formula": "In₄₈H₃O₇₂Cl₃", "other_starts_relaxed_by_dft_lie_higher_by_eV": [0.63, 0.97, 0.97, 1.12, 1.3, 1.31, 1.39], "bonded_neighbours_Å": {"In107": "O110 2.00, O78 2.12, O89 2.14, Cl124 2.54, Cl125 2.68", "H121": "O109 0.96", "H122": "O116 0.96", "H123": "O118 0.96"}, "bonds_that_tie_it_to_the_surface_Å": {"In107": [2.0, 2.12, 2.14]}, "ligands'_bonds_to_metal_atoms_Å": ["Cl: Cl124–In93 2.80, Cl124–In105 2.70, Cl124–In107 2.54", "Cl: Cl125–In102 2.52, Cl125–In107 2.68", "Cl: Cl126–In99 2.52, Cl126–In106 2.82, Cl126–In107 3.08"], "rise_from_its_starting_place_Å": 0.02, "bader_charges_e": {"In107": 1.84, "Cl124": -0.61, "Cl125": -0.64, "Cl126": -0.65, "sum over the ligands": -1.89}, "gap_eV": {"r²SCAN+rVV10": 1.5, "HSE06-D3(BJ)": 2.49}, "dipole_e_Å": 0.3}, {"state": "the surface with 3 Cl and 1 py on its In atom and 3 H on its O atoms", "formula": "In₄₈C₅H₈NO₇₂Cl₃", "other_starts_relaxed_by_dft_lie_higher_by_eV": [0.83, 1.05, 1.05], "bonded_neighbours_Å": {"In107": "O116 2.07, O110 2.09, O89 2.24, N127 2.25, Cl124 2.59, Cl126 2.96", "H121": "O109 0.96", "H122": "O120 0.96", "H123": "O78 0.96"}, "bonds_that_tie_it_to_the_surface_Å": {"In107": [2.07, 2.09, 2.24]}, "ligands'_bonds_to_metal_atoms_Å": ["Cl: Cl124–In55 2.64, Cl124–In60 2.64, Cl124–In107 2.59", "Cl: Cl125–In102 2.70, Cl125–In105 2.82, Cl125–In107 3.06", "Cl: Cl126–In99 2.78, Cl126–In106 2.62, Cl126–In107 2.96", "py: N127–In107 2.25"], "rise_from_its_starting_place_Å": 0.75, "bader_charges_e": {"In107": 1.88, "Cl124": -0.69, "Cl125": -0.7, "Cl126": -0.67, "N127": -1.34, "sum over the ligands": -1.92}, "gap_eV": {"r²SCAN+rVV10": 1.45, "HSE06-D3(BJ)": 2.42}, "band_edges_from_the_vacuum_eV": {"r²SCAN+rVV10": {"highest_filled": -5.39, "lowest_empty": -3.94}, "HSE06-D3(BJ)": {"highest_filled": -6.11, "lowest_empty": -3.69}}, "dipole_e_Å": 1.02, "positions_Å": "In55 5.39 1.09 9.69; In60 7.24 4.20 9.88; O78 10.22 8.14 14.34; O89 3.26 4.13 12.24; In99 7.37 -0.19 12.99; In102 3.49 6.26 12.92; In105 1.70 2.80 13.11; In106 9.16 3.04 13.04; In107 4.69 3.51 13.84; O109 9.10 -0.81 14.26; O110 5.40 5.45 13.59; O116 3.49 1.82 13.86; O120 1.71 -1.00 14.10; H121 9.04 -0.74 15.22; H122 1.72 -0.87 15.06; H123 10.14 8.02 15.29; Cl124 5.89 2.78 11.65; Cl125 2.20 4.93 14.89; Cl126 7.21 2.11 14.53; N127 4.87 3.59 16.08; C128 5.30 4.71 16.69; C129 5.42 4.78 18.06; C130 5.08 3.67 18.83; C131 4.63 2.52 18.19; C132 4.54 2.52 16.81; H133 5.53 5.54 16.03; H134 5.76 5.70 18.52; H135 5.16 3.70 19.90; H136 4.35 1.64 18.75; H137 4.18 1.67 16.24"}, {"state": "pyridine", "formula": "C₅H₅N", "bader_charges_e": {"N1": -1.24}}, {"state": "the surface without its In atom and with 3 H in its place", "formula": "In₄₇H₃O₇₂", "other_starts_relaxed_by_dft_lie_higher_by_eV": [0.07, 0.17], "bonded_neighbours_Å": {"H120": "O108 1.00", "H121": "O109 0.97", "H122": "O115 0.96", "O108": "H120 1.00, In106 2.19, In99 2.20", "O78": "In60 2.15, In55 2.18, In63 2.21", "O89": "In102 2.10, In105 2.11, In63 2.19", "O109": "H121 0.97, In104 2.14, In102 2.18", "O115": "H122 0.96, In93 2.16, In105 2.16"}, "gap_eV": {"r²SCAN+rVV10": 1.46, "HSE06-D3(BJ)": 2.44}, "dipole_e_Å": 0.03, "positions_Å": "O78 5.58 3.09 11.04; O89 3.15 4.25 12.43; O108 6.95 2.18 13.29; O109 5.50 5.57 13.58; O115 3.37 1.67 13.91; H120 6.40 2.57 12.55; H121 5.46 4.63 13.36; H122 4.22 2.13 13.91"}, {"state": "InCl₃(py)", "formula": "InC₅H₅NCl₃", "bonded_neighbours_Å": {"In1": "N5 2.25, Cl2 2.33, Cl3 2.34, Cl4 2.34"}, "bader_charges_e": {"In1": 1.68, "Cl2": -0.61, "Cl3": -0.61, "Cl4": -0.61, "N5": -1.35}, "homo_lumo_gap_eV": {"r²SCAN+rVV10": 4.14, "HSE06-D3(BJ)": 5.18}, "positions_Å": "In1 11.68 8.06 9.11; Cl2 12.81 9.89 10.02; Cl3 12.25 7.49 6.92; Cl4 11.09 6.37 10.62; N5 9.63 8.93 8.73; C6 9.37 9.54 7.57; C7 8.14 10.13 7.32; C8 7.17 10.08 8.31; C9 7.45 9.44 9.51; C10 8.69 8.88 9.69; H11 10.16 9.53 6.84; H12 7.96 10.61 6.37; H13 6.20 10.53 8.14; H14 6.71 9.38 10.30; H15 8.97 8.35 10.60"}, {"state": "HCl", "formula": "HCl", "bonded_neighbours_Å": {"H1": "Cl2 1.28"}, "bader_charges_e": {"H1": 0.29, "Cl2": -0.29}}, {"state": "H₂O", "formula": "H₂O", "bonded_neighbours_Å": {"H1": "O2 0.96"}, "bader_charges_e": {"H1": 0.57, "O2": -1.14}}]}, "run_times": ["r²SCAN+rVV10 relaxation in our DFT code, with the learned potential PET-MAD choosing the steps, 21 runs (120 to 137 atoms): 43 to 260 s each on 16 vCPUs (AMD EPYC, AMD EPYC 9755, Intel Xeon).", "r²SCAN+rVV10 single point in our DFT code, with a search for lower electronic states, 21 runs (120 to 137 atoms): 70 to 396 s each on 16 vCPUs (AMD EPYC, AMD EPYC 9755, Intel Xeon).", "search for low forms with the learned potential PET-MAD and D3(BJ), 20 runs (122 to 150 atoms): 722 to 8,213 s each on 16 vCPUs (AMD EPYC, Intel Xeon).", "search for low forms with the learned potential PET-MAD and D3(BJ), 2 runs (120 to 122 atoms): 1,525 to 2,192 s each on 32 vCPUs (AMD EPYC).", "rev-vdW-DF2 single point in our DFT code, with a search for lower electronic states, 5 runs (120 to 137 atoms): 56 to 165 s each on 16 vCPUs (AMD EPYC, AMD EPYC 9755).", "RPBE single point in our DFT code, with a search for lower electronic states, 5 runs (120 to 137 atoms): 35 to 114 s each on 16 vCPUs (AMD EPYC, AMD EPYC 9755).", "HSE06-D3(BJ) single point in our DFT code, with a search for lower electronic states, 4 runs (120 to 137 atoms): 15 to 21 s each on one H100.", "ωB97M-V single point in our DFT code, with a search for lower electronic states, 2 runs (120 to 122 atoms): 31 to 50 s each on one H200.", "ωB97M-V single point in our DFT code, with a search for lower electronic states, 3 runs (122 to 137 atoms): 39 to 42 s each on one H100.", "search for a molecule's low forms with the learned potential OrbMol-v2, 4 runs (2 to 15 atoms): 8 to 53 s each on 8 vCPUs (AMD EPYC, Intel Xeon).", "r²SCAN+rVV10 relaxation of a molecule in our DFT code, with the learned potential OrbMol-v2 choosing the steps, 4 runs (2 to 15 atoms): 13 to 208 s each on 16 vCPUs (AMD EPYC).", "r²SCAN+rVV10 single point of a molecule in our DFT code, with a search for lower electronic states, 3 runs (2 to 11 atoms): 32 to 74 s each on 8 vCPUs (AMD EPYC).", "rev-vdW-DF2 single point of a molecule in our DFT code, with a search for lower electronic states, 3 runs (2 to 11 atoms): 18 to 30 s each on 8 vCPUs (AMD EPYC).", "RPBE single point of a molecule in our DFT code, with a search for lower electronic states, 3 runs (2 to 11 atoms): 9 to 16 s each on 8 vCPUs (AMD EPYC).", "HSE06-D3(BJ) single point of a molecule in our DFT code, with a search for lower electronic states, 3 runs (2 to 11 atoms): 17 to 37 s each on 8 vCPUs (AMD EPYC).", "ωB97M-V single point of a molecule in our DFT code, with a search for lower electronic states, 3 runs (2 to 11 atoms): 60 to 92 s each on 8 vCPUs (AMD EPYC).", "HSE06-D3(BJ) single point in our DFT code, with a search for lower electronic states (122 atoms): 17 s on one H200.", "r²SCAN+rVV10 single point of a molecule in our DFT code, with a search for lower electronic states (15 atoms): 89 s on 16 vCPUs (AMD EPYC).", "rev-vdW-DF2 single point of a molecule in our DFT code, with a search for lower electronic states (15 atoms): 56 s on 16 vCPUs (Intel Xeon).", "RPBE single point of a molecule in our DFT code, with a search for lower electronic states (15 atoms): 25 s on 16 vCPUs (AMD EPYC).", "HSE06-D3(BJ) single point of a molecule in our DFT code, with a search for lower electronic states (15 atoms): 13 s on one H200.", "ωB97M-V single point of a molecule in our DFT code, with a search for lower electronic states (15 atoms): 23 s on one H200.", "r²SCAN+rVV10 single point of the bulk crystal in our DFT code, with a search for lower electronic states (40 atoms): 20 s on 16 vCPUs (AMD EPYC).", "rev-vdW-DF2 single point of the bulk crystal in our DFT code, with a search for lower electronic states (40 atoms): 20 s on 16 vCPUs (Intel Xeon).", "RPBE single point of the bulk crystal in our DFT code, with a search for lower electronic states (40 atoms): 14 s on 16 vCPUs (Intel Xeon).", "HSE06-D3(BJ) single point of the bulk crystal in our DFT code, with a search for lower electronic states (40 atoms): 23 s on one H100.", "ωB97M-V single point of the bulk crystal in our DFT code, with a search for lower electronic states (40 atoms): 45 s on one H200."]}